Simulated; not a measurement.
{"formula": "IrSbS4", "space_group": "C2/m", "property": "refractive index and optical absorption", "method": {"name": "r²SCAN+rVV10 by independent particles, moved to HSE06's gap, without excitons, local fields, phonons or spin–orbit coupling", "program": "dft", "known_error": "In our tests on 54 crystals with direct gaps over 1.2 eV, it missed the refractive index measured below the gap by 3% on average, while Abbe numbers were about a quarter too high, and absorption near the edge was often only half the measured."}, "notes": ["Local fields would lower the index and the absorption most for light polarised perpendicular to its layers. In our tests on four layered semiconductors, that index less the one within the layers was 0.2 to 0.6 too high, so a large birefringence may be half the real one, and a small one many times too small or of the wrong sign. If p, d or f levels of Ir and Sb form a band edge, spin–orbit coupling mixes them, which can brighten a weak or forbidden transition, though not one that parity forbids, and can shrink the spread between polarisations.", "The onsets share the error of HSE06's gap. In our tests on nine compounds of Pd, Pt or Ir without moments, none an oxide, fluoride or chloride, HSE06 missed the measured gap by 0.3 eV on average, either way.", "Coordinates of k are in the reciprocal axes of the conventional cell.", "The remaining notes are on the crystal's structure and ground state.", "The gap in r²SCAN+rVV10 is typically 20 to 30% too narrow, by our tests."], "caution": "Some of these results are doubtful; see the notes after them.", "structure": {"cell": {"a": 12.655, "b": 3.603, "c": 6.203, "beta": 117.77}, "sites": [["Ir", "2a", 0, 0, 0], ["Sb", "2d", 0, 0.5, 0.5], ["S", "4i", 0.1238, 0, 0.8083], ["S", "4i", 0.3874, 0, 0.7421]], "relaxed_in": "r²SCAN+rVV10", "starting_structure": "a calculated one from the Alexandria database"}, "values": {"refractive_index_at_long_wavelengths": 3.14, "electronic_permittivity": 9.88, "refractive_index_at_589_nm": 3.75, "refractive_index_at_589_nm_by_polarisation": {"perpendicular to the bc plane": 3.25, "along b": 3.73, "along c": 4.21}, "birefringence_at_long_wavelengths": 0.617, "birefringence_at_589_nm": 0.951, "abbe_number": null, "onset_of_direct_absorption_at_1_per_μm_eV": 2.19, "onset_above_band_gap_eV": 0.4, "onset_of_direct_absorption_at_10_per_μm_eV": 2.43, "direct_absorption_at_589_nm_per_μm": 0.038, "efficiency_of_an_ideal_solar_cell_0.5_μm_thick_by_direct_absorption_percent": 14.9}, "ground_state": {"method": "r²SCAN+rVV10", "program": "dft", "energy_above_hull_meV_per_atom": 0, "magnetic_order": "none"}, "notes_on_the_results": {"notes": ["Every transition is moved up by 0.64 eV, which makes the least direct gap 2.10 eV, as in HSE06. The band gap in HSE06 is 1.79 eV, and without phonons nothing is absorbed between the two.", "The transition across r²SCAN+rVV10's least direct gap, at a point near k = (0.25, 0.24, 0.38), is weak: its Kane energy 2|p|²/m is 0.01 eV, as a mean over polarisations. The first transition at that point whose mean Kane energy is 1 eV or more lies 1.45 eV higher.", "Some polarisation reaches 1 per μm at 2.17 eV, and at 2.26 eV all of them do, a spread of 0.08 eV. The first polarisation lies at 52° from a and the last along b, 90° apart.", "Up to 9 eV, the mean ε₂, smoothed, has peaks of 12 at 2.9 eV and 12 at 6.2 eV.", "Light of 589 nm lies above the direct gap, so the index there is the real part of a complex one, which we haven't tested and which can change fast with the wavelength. The mean index rises by 0.6756 from 656 to 486 nm, for an Abbe number of 4.1, which doesn't count, since the crystal absorbs at or near those wavelengths.", "Sunlight (AM1.5G) offers 20.0 mA/cm² above the band gap of 1.79 eV, of which a film 500 nm thick on a mirror, with no reflection at its front, absorbs 11.0 by direct transitions. With only the radiative loss of a perfect absorber with that gap, a film's efficiency would be 14.9%. With so indirect a gap a real film also absorbs with a phonon's help, as silicon does, and could be far more efficient."]}, "run_times": {"this_property": ["HSE06 single point with band energies (6 atoms, 135 k-points, bands at 11 k-points): 18 s on 16 vCPUs (AMD EPYC).", "r²SCAN+rVV10 single point with independent-particle optics, 2 runs (6 atoms, 135 k-points): 14 s (1 k-point for the optics, 15 empty bands) and 2.5 min (30 empty bands) on 4 vCPUs (AMD EPYC).", "Together these used 16 vCPU-minutes."]}}